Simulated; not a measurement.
{"material": "I4/mmm HfH₂(101) on P6₃/mmc Cr₂AlC(10-10)", "family": "joints between two conductors", "design": {"substrate": "Cr2AlC", "film": "HfH2", "fit": 1}, "method": "One abrupt interface between two stoichiometric slabs in vacuum, at 0 K, with the film strained to the substrate. Indices are on the axes of each space group's standard setting. Each crystal was relaxed beforehand in r²SCAN+rVV10 in VASP. The learned potential PET-MAD ranked its faces and endings, and with D3 chose the arrangement, and but for magnetic metals and some other magnets set the film's thinning and inner displacements and each slab's far face, which DFT holds as they are. r²SCAN+rVV10 in our DFT code (PAW, 480 eV, dipole correction) relaxed up to 6 Å on each side of the interface, and the same atoms of each slab alone, for up to three pairs of endings. The values are those of the pair with the highest work of separation less the cost of its two cuts, which is the potential's less what the bare slabs gain in DFT.", "check_against_measurements": {"summary": "The works were compared with published values for 30 pairs. The 6 pairs of solid elements, whose values rest on estimated surface energies, were 0.27 J/m² off (root mean square), but the 24 of a metal on a carbide, nitride or boride, mostly measured as liquid drops and then raised by 28% (the median by which the solid metals' calculated surface energies exceed their liquids' measured surface tensions), were 1.3 J/m² too high on average, and their differences hardly beat predicting none (1.15 against 1.26 J/m²). The work functions of 41 faces, nearly all of elements, were 0.31 eV off, and 0.11 eV too low on average. Works between other compounds, and the distance, are unchecked. About a fifth of the library was added after this comparison: most of its magnets, ordered alloys and semimetals, every crystal of over 24 atoms, and those with Pr, Nd or a noble gas.", "properties": {"work of separation": {"bar": "missed, with an error in a change of 1.18 J/m², against a bar of 0.45 and 1.44 for predicting no change", "least_change_taken_as_resolved": "1.45 J/m²"}, "contact potential": {"bar": "missed, with an error in a change of 0.41 eV, against a bar of 0.30 and 0.82 for predicting no change", "least_change_taken_as_resolved": "0.45 eV"}}}, "warnings": ["Nothing tests whether the two crystals would react, or whether this interface could be grown. Other faces, endings or oxygen contents can give very different values."], "substrate": {"formula": "Cr2AlC", "space_group": "P6_3/mmc", "lattice_lengths_A": [2.824, 2.824, 12.603], "face": "(10-10)", "cells_in_the_ending": 1, "outer_planes_before_relaxing": "Al, Cr₂ at 0.8 Å, C₂ at 1.6 Å, Cr₂Al at 2.4 Å", "bare_work_function_eV": 4.44}, "film": {"formula": "HfH2", "space_group": "I4/mmm", "lattice_lengths_A": [3.45, 3.45, 4.309], "face": "(101)", "cells_in_the_ending": 1, "outer_planes_before_relaxing": "H, Hf at 0.7 Å, H at 1.3 Å, H at 2.7 Å", "note": "The lattice lengths are the unstrained crystal's, and the bare levels the strained film's.", "bare_work_function_eV": 3.75}, "fit": "11 cells of HfH₂(101) on 3 of Cr₂AlC(10-10), with [31-3] along [1-210], in 106.8 Å² and 252 atoms; the film is strained by +2.2% and −0.3% in the plane and −0.8% along its normal", "values": {"work_of_separation_J_per_m2": 1.86, "shortest_distance_across_A": 1.71, "contact_potential_eV": -0.7}, "standard_errors": {}, "definitions": {"work_of_separation_J_per_m2": "The energy to part the interface into two relaxed slabs, with the film still strained.", "shortest_distance_across_A": "The shortest distance between an atom of the substrate and one of the film.", "contact_potential_eV": "The film's work function less the substrate's, on the bare faces that join."}, "search": ["the learned potential PET-MAD, with D3's dispersion, relaxed 32 placings, and has a work of separation of 2.13 J/m² for this one", "Cr₂AlC ends, before relaxing and in one cell of its face, in Al, Cr₂ at 0.8 Å, C₂ at 1.6 Å, Cr₂Al at 2.4 Å", "HfH₂ ends, before relaxing and in one cell of its face, in H, Hf at 0.7 Å, H at 1.3 Å, H at 2.7 Å"], "other_endings": [], "bonding": "shortest distance across 1.71 Å (H–Cr, the film's atom first); contacts within 1.17 times their covalent radii and 0.7 Å of both atoms' shortest: H–Cr 3.7 per nm² at 1.71–1.84 Å, Hf–C 4.7 per nm² at 2.38–2.90 Å, Hf–Cr 2.8 per nm² at 2.66–2.90 Å, Hf–Al 0.9 per nm² at 2.69 Å", "structure": {"cell_A": [[8.473, 0.0, 0.0], [0.0, 12.603, 0.0], [0.0, 0.0, 36.0]], "symbols": "Al Cr Cr C C Cr Cr Al Cr Cr Al C C Cr Cr Al Cr Cr Al C C Cr Cr Al Cr Cr Al C C Cr Cr Al Cr Cr Al C C Cr Cr Al Al Cr Cr C C Cr Cr Al Cr Cr Al C C Cr Cr Al Cr Cr Al C C Cr Cr Al Cr Cr Al C C Cr Cr Al Cr Cr Al C C Cr Cr Al Al Cr Cr C C Cr Cr Al Cr Cr Al C C Cr Cr Al Cr Cr Al C C Cr Cr Al Cr Cr Al C C Cr Cr Al Cr Cr Al C C Cr Cr Al H Hf H H Hf H H Hf H H Hf H H Hf H H Hf H H Hf H H Hf H H Hf H H Hf H H Hf H H Hf H H Hf H H Hf H H Hf H H Hf H H Hf H H Hf H H Hf H H Hf H H Hf H H Hf H H Hf H H Hf H H Hf H H Hf H H Hf H H Hf H H Hf H H Hf H H Hf H H Hf H H Hf H H Hf H H Hf H H Hf H H Hf H H Hf H H Hf H H Hf H H Hf H H Hf H H Hf H H Hf H", "substrate_atoms": 120, "positions_from_the_learned_potential_A": [[0.0, 9.45, 6.55], [1.41, 7.42, 7.44], [1.41, 11.49, 7.44], [8.47, 0.09, 7.89], [0.0, 6.22, 7.89], [1.41, 5.28, 8.84], [1.41, 1.02, 8.84], [1.41, 9.45, 8.9], [0.0, 7.34, 9.63], [0.0, 11.56, 9.63], [8.47, 3.15, 9.5], [1.41, 0.04, 10.44], [1.41, 6.26, 10.44], [2.83, 5.21, 11.26], [2.83, 1.1, 11.26], [2.82, 9.45, 11.28], [1.41, 7.36, 12.06], [1.41, 11.54, 12.06], [1.41, 3.15, 12.04], [0.0, 0.0, 12.86], [0.0, 6.3, 12.86], [1.42, 5.25, 13.69], [1.41, 1.06, 13.68], [1.41, 9.45, 13.7], [0.03, 7.41, 14.47], [8.46, 11.5, 14.47], [0.01, 3.15, 14.37], [1.39, 12.55, 15.3], [1.44, 6.36, 15.31], [2.87, 5.28, 16.11], [2.8, 1.02, 16.14], [2.8, 9.45, 16.26], [1.51, 7.37, 16.95], [1.35, 11.56, 16.93], [1.43, 3.13, 16.63], [8.4, 12.51, 17.83], [0.11, 6.46, 17.85], [1.49, 5.13, 18.25], [1.3, 1.14, 18.36], [8.28, 3.13, 18.71], [2.83, 9.45, 6.55], [4.24, 7.42, 7.44], [4.24, 11.49, 7.44], [2.82, 0.09, 7.89], [2.83, 6.22, 7.89], [4.24, 5.28, 8.84], [4.24, 1.02, 8.84], [4.24, 9.45, 8.9], [2.82, 7.34, 9.63], [2.83, 11.56, 9.63], [2.82, 3.15, 9.5], [4.24, 0.04, 10.44], [4.24, 6.26, 10.44], [5.65, 5.21, 11.26], [5.65, 1.1, 11.26], [5.65, 9.45, 11.28], [4.24, 7.36, 12.06], [4.24, 11.54, 12.06], [4.24, 3.15, 12.04], [2.82, 0.0, 12.86], [2.82, 6.3, 12.86], [4.24, 5.25, 13.69], [4.23, 1.06, 13.69], [4.23, 9.45, 13.7], [2.84, 7.41, 14.48], [2.8, 11.5, 14.48], [2.82, 3.15, 14.37], [4.21, 12.54, 15.29], [4.26, 6.38, 15.3], [5.68, 5.32, 16.13], [5.61, 0.99, 16.12], [5.64, 9.45, 16.18], [4.24, 7.41, 16.93], [4.15, 11.5, 16.88], [4.24, 3.15, 16.59], [2.73, 12.5, 17.88], [2.91, 6.36, 17.89], [4.44, 5.24, 18.29], [4.18, 1.04, 18.32], [2.97, 3.2, 18.8], [5.65, 9.45, 6.55], [7.06, 7.42, 7.44], [7.06, 11.49, 7.44], [5.65, 0.09, 7.89], [5.65, 6.22, 7.89], [7.06, 5.28, 8.84], [7.06, 1.02, 8.84], [7.06, 9.45, 8.9], [5.65, 7.34, 9.63], [5.65, 11.56, 9.63], [5.65, 3.15, 9.5], [7.06, 0.04, 10.44], [7.06, 6.26, 10.44], [0.0, 5.21, 11.26], [0.0, 1.1, 11.26], [8.47, 9.45, 11.28], [7.06, 7.36, 12.06], [7.06, 11.54, 12.06], [7.06, 3.15, 12.04], [5.65, 0.0, 12.86], [5.65, 6.3, 12.86], [7.07, 5.25, 13.69], [7.05, 1.06, 13.69], [7.07, 9.45, 13.7], [5.66, 7.42, 14.46], [5.64, 11.5, 14.47], [5.64, 3.15, 14.35], [7.04, 12.53, 15.29], [7.09, 6.37, 15.29], [0.04, 5.3, 16.14], [8.43, 1.03, 16.08], [0.04, 9.47, 16.25], [7.15, 7.43, 16.87], [7.04, 11.48, 16.92], [7.03, 3.17, 16.55], [5.55, 12.34, 17.88], [5.74, 6.58, 17.83], [7.13, 5.29, 18.31], [6.91, 1.06, 18.17], [5.66, 3.09, 18.72], [1.72, 1.65, 29.45], [3.56, 2.03, 28.65], [0.07, 1.28, 28.0], [3.82, 2.08, 26.65], [0.31, 1.33, 25.93], [2.2, 1.72, 25.28], [0.46, 1.3, 23.94], [2.35, 1.66, 23.35], [4.23, 2.07, 22.86], [2.51, 1.59, 21.37], [2.24, 12.29, 20.39], [1.06, 1.27, 20.07], [4.03, 3.94, 29.45], [5.87, 4.32, 28.65], [2.38, 3.57, 28.0], [6.13, 4.37, 26.65], [2.62, 3.62, 25.93], [4.51, 4.02, 25.28], [2.73, 3.66, 23.95], [4.6, 4.07, 23.37], [6.49, 4.5, 22.81], [4.64, 4.08, 21.43], [4.43, 2.09, 20.91], [3.11, 3.55, 20.58], [4.8, 0.5, 29.45], [6.64, 0.88, 28.65], [3.15, 0.14, 28.0], [6.9, 0.94, 26.65], [3.39, 0.19, 25.93], [5.28, 0.58, 25.28], [3.6, 0.12, 23.91], [5.5, 0.49, 23.28], [7.34, 0.95, 22.7], [5.7, 0.5, 21.26], [5.35, 11.3, 19.97], [4.1, 0.35, 19.94], [7.11, 2.79, 29.45], [0.48, 3.17, 28.65], [5.46, 2.43, 28.0], [0.73, 3.23, 26.65], [5.7, 2.48, 25.93], [7.59, 2.87, 25.28], [5.84, 2.47, 23.95], [7.71, 2.9, 23.36], [1.12, 3.29, 22.87], [7.83, 2.99, 21.37], [7.62, 0.99, 20.67], [6.19, 2.67, 20.46], [0.95, 5.08, 29.45], [2.79, 5.47, 28.65], [7.77, 4.72, 28.0], [3.05, 5.52, 26.65], [8.01, 4.77, 25.93], [1.43, 5.16, 25.28], [8.14, 4.86, 23.93], [1.52, 5.27, 23.28], [3.39, 5.61, 22.61], [1.34, 5.24, 21.26], [1.27, 3.22, 20.94], [8.02, 4.97, 19.75], [3.26, 7.37, 29.45], [5.1, 7.76, 28.65], [1.61, 7.01, 28.0], [5.36, 7.81, 26.65], [1.85, 7.06, 25.93], [3.74, 7.45, 25.28], [2.04, 7.16, 23.88], [3.93, 7.53, 23.17], [5.76, 7.91, 22.38], [3.99, 7.53, 21.03], [3.18, 5.63, 20.55], [2.15, 7.22, 20.01], [6.34, 6.23, 29.45], [8.18, 6.61, 28.65], [4.69, 5.87, 28.0], [8.44, 6.67, 26.65], [4.93, 5.91, 25.93], [6.82, 6.31, 25.28], [5.09, 6.01, 23.91], [6.96, 6.45, 23.22], [0.33, 6.8, 22.44], [6.92, 6.52, 21.17], [6.43, 4.56, 20.83], [5.02, 5.79, 19.95], [0.18, 8.52, 29.45], [2.02, 8.9, 28.65], [7.0, 8.16, 28.0], [2.27, 8.96, 26.65], [7.24, 8.21, 25.93], [0.66, 8.6, 25.28], [7.47, 8.3, 23.86], [0.87, 8.65, 23.14], [2.74, 9.01, 22.31], [0.94, 8.65, 21.02], [0.25, 6.83, 20.2], [7.61, 8.38, 19.48], [2.49, 10.81, 29.45], [4.33, 11.19, 28.65], [0.84, 10.45, 28.0], [4.59, 11.25, 26.65], [1.08, 10.5, 25.93], [2.97, 10.89, 25.28], [1.35, 10.49, 23.87], [3.23, 10.86, 23.12], [5.09, 11.26, 22.37], [3.51, 10.81, 20.94], [2.84, 9.02, 20.16], [1.63, 10.5, 19.55], [5.57, 9.67, 29.45], [7.41, 10.05, 28.65], [3.92, 9.3, 28.0], [7.67, 10.1, 26.65], [4.16, 9.35, 25.93], [6.05, 9.74, 25.28], [4.41, 9.38, 23.86], [6.27, 9.76, 23.08], [8.14, 10.14, 22.32], [6.36, 9.72, 20.91], [5.74, 7.76, 19.9], [4.67, 9.43, 19.44], [7.88, 11.96, 29.45], [1.25, 12.34, 28.65], [6.23, 11.59, 28.0], [1.5, 12.4, 26.65], [6.47, 11.64, 25.93], [8.36, 12.04, 25.28], [6.72, 11.59, 23.88], [0.13, 11.99, 23.22], [2.0, 12.37, 22.5], [0.35, 11.97, 21.15], [8.25, 10.11, 20.2], [7.21, 11.74, 19.99]], "relaxed_positions_A": [[0.0, 9.45, 6.55], [1.41, 7.42, 7.44], [1.41, 11.49, 7.44], [8.47, 0.09, 7.89], [0.0, 6.22, 7.89], [1.41, 5.28, 8.84], [1.41, 1.02, 8.84], [1.41, 9.45, 8.9], [0.0, 7.34, 9.63], [0.0, 11.56, 9.63], [8.47, 3.15, 9.5], [1.41, 0.04, 10.44], [1.41, 6.26, 10.44], [2.83, 5.21, 11.26], [2.83, 1.1, 11.26], [2.82, 9.45, 11.28], [1.41, 7.36, 12.06], [1.41, 11.54, 12.06], [1.41, 3.15, 12.04], [0.0, 0.0, 12.86], [0.0, 6.3, 12.86], [1.42, 5.26, 13.71], [1.41, 1.05, 13.69], [1.42, 9.45, 13.71], [0.02, 7.4, 14.48], [8.47, 11.5, 14.47], [0.01, 3.16, 14.39], [1.4, 12.54, 15.32], [1.43, 6.37, 15.34], [2.85, 5.28, 16.12], [2.81, 1.03, 16.12], [2.8, 9.45, 16.3], [1.49, 7.34, 16.99], [1.38, 11.57, 16.95], [1.4, 3.14, 16.69], [8.43, 12.54, 17.81], [0.1, 6.44, 17.9], [1.48, 5.09, 18.38], [1.31, 1.17, 18.41], [8.26, 3.13, 18.84], [2.83, 9.45, 6.55], [4.24, 7.42, 7.44], [4.24, 11.49, 7.44], [2.82, 0.09, 7.89], [2.83, 6.22, 7.89], [4.24, 5.28, 8.84], [4.24, 1.02, 8.84], [4.24, 9.45, 8.9], [2.82, 7.34, 9.63], [2.83, 11.56, 9.63], [2.82, 3.15, 9.5], [4.24, 0.04, 10.44], [4.24, 6.26, 10.44], [5.65, 5.21, 11.26], [5.65, 1.1, 11.26], [5.65, 9.45, 11.28], [4.24, 7.36, 12.06], [4.24, 11.54, 12.06], [4.24, 3.15, 12.04], [2.82, 0.0, 12.86], [2.82, 6.3, 12.86], [4.24, 5.26, 13.7], [4.23, 1.05, 13.7], [4.23, 9.45, 13.72], [2.84, 7.4, 14.49], [2.82, 11.51, 14.48], [2.82, 3.15, 14.39], [4.22, 12.53, 15.33], [4.26, 6.37, 15.34], [5.68, 5.32, 16.17], [5.61, 0.99, 16.14], [5.63, 9.45, 16.23], [4.23, 7.4, 16.96], [4.16, 11.52, 16.95], [4.25, 3.16, 16.63], [2.73, 12.55, 17.9], [2.88, 6.32, 17.87], [4.4, 5.27, 18.39], [4.2, 1.05, 18.38], [2.99, 3.18, 18.87], [5.65, 9.45, 6.55], [7.06, 7.42, 7.44], [7.06, 11.49, 7.44], [5.65, 0.09, 7.89], [5.65, 6.22, 7.89], [7.06, 5.28, 8.84], [7.06, 1.02, 8.84], [7.06, 9.45, 8.9], [5.65, 7.34, 9.63], [5.65, 11.56, 9.63], [5.65, 3.15, 9.5], [7.06, 0.04, 10.44], [7.06, 6.26, 10.44], [0.0, 5.21, 11.26], [0.0, 1.1, 11.26], [8.47, 9.45, 11.28], [7.06, 7.36, 12.06], [7.06, 11.54, 12.06], [7.06, 3.15, 12.04], [5.65, 0.0, 12.86], [5.65, 6.3, 12.86], [7.07, 5.26, 13.71], [7.06, 1.05, 13.7], [7.06, 9.45, 13.73], [5.66, 7.4, 14.48], [5.63, 11.51, 14.47], [5.64, 3.15, 14.38], [7.04, 12.53, 15.32], [7.08, 6.38, 15.34], [0.02, 5.3, 16.15], [8.45, 1.02, 16.08], [0.05, 9.46, 16.28], [7.13, 7.44, 16.92], [7.05, 11.49, 16.93], [7.06, 3.17, 16.61], [5.58, 12.34, 17.95], [5.74, 6.57, 17.88], [7.14, 5.33, 18.45], [6.94, 1.02, 18.25], [5.67, 3.13, 18.77], [1.61, 1.64, 29.6], [3.45, 2.02, 28.8], [-0.04, 1.27, 28.15], [3.71, 2.07, 26.8], [0.2, 1.32, 26.08], [2.09, 1.71, 25.43], [0.4, 1.35, 24.09], [2.31, 1.69, 23.47], [4.17, 2.09, 22.97], [2.54, 1.64, 21.49], [2.23, 12.38, 20.57], [1.05, 1.32, 20.13], [3.92, 3.93, 29.6], [5.76, 4.31, 28.8], [2.27, 3.56, 28.15], [6.02, 4.37, 26.8], [2.51, 3.61, 26.08], [4.4, 4.01, 25.43], [2.67, 3.66, 24.1], [4.55, 4.07, 23.49], [6.43, 4.5, 22.94], [4.61, 4.1, 21.53], [4.48, 2.09, 21.02], [3.12, 3.53, 20.63], [4.69, 0.49, 29.6], [6.53, 0.87, 28.8], [3.04, 0.13, 28.15], [6.79, 0.93, 26.8], [3.28, 0.18, 26.08], [5.17, 0.57, 25.43], [3.54, 0.15, 24.06], [5.46, 0.52, 23.44], [7.31, 0.95, 22.81], [5.74, 0.49, 21.37], [5.39, 11.39, 20.16], [4.09, 0.36, 20.01], [7.0, 2.78, 29.6], [0.37, 3.17, 28.8], [5.35, 2.42, 28.15], [0.63, 3.22, 26.8], [5.59, 2.47, 26.08], [7.48, 2.86, 25.43], [5.77, 2.48, 24.1], [7.64, 2.91, 23.48], [1.05, 3.3, 22.99], [7.84, 3.02, 21.48], [7.66, 1.03, 20.8], [6.21, 2.7, 20.52], [0.84, 5.07, 29.6], [2.68, 5.46, 28.8], [7.67, 4.71, 28.15], [2.94, 5.51, 26.8], [7.9, 4.76, 26.08], [1.32, 5.15, 25.43], [8.08, 4.84, 24.08], [1.49, 5.26, 23.43], [3.35, 5.63, 22.74], [1.36, 5.26, 21.44], [1.3, 3.23, 21.07], [8.01, 5.0, 19.88], [3.15, 7.37, 29.6], [4.99, 7.75, 28.8], [1.5, 7.0, 28.15], [5.25, 7.8, 26.8], [1.74, 7.05, 26.08], [3.63, 7.44, 25.43], [2.0, 7.13, 24.03], [3.92, 7.53, 23.33], [5.74, 7.91, 22.62], [4.02, 7.51, 21.21], [3.18, 5.62, 20.68], [2.21, 7.27, 20.05], [6.23, 6.22, 29.6], [8.07, 6.6, 28.8], [4.58, 5.86, 28.15], [8.33, 6.66, 26.8], [4.82, 5.91, 26.08], [6.71, 6.3, 25.43], [5.04, 5.98, 24.06], [6.93, 6.44, 23.39], [0.29, 6.8, 22.62], [6.92, 6.55, 21.31], [6.4, 4.6, 20.96], [5.02, 5.82, 20.03], [0.07, 8.51, 29.6], [1.91, 8.89, 28.8], [6.9, 8.15, 28.15], [2.17, 8.95, 26.8], [7.13, 8.2, 26.08], [0.55, 8.59, 25.43], [7.41, 8.3, 24.02], [0.85, 8.64, 23.34], [2.73, 9.0, 22.56], [0.96, 8.6, 21.27], [0.32, 6.82, 20.35], [7.66, 8.4, 19.78], [2.38, 10.8, 29.6], [4.22, 11.19, 28.8], [0.73, 10.44, 28.15], [4.48, 11.24, 26.8], [0.97, 10.49, 26.08], [2.86, 10.88, 25.43], [1.28, 10.5, 24.04], [3.18, 10.9, 23.29], [5.04, 11.28, 22.58], [3.52, 10.91, 21.1], [2.86, 9.06, 20.52], [1.61, 10.54, 19.84], [5.46, 9.66, 29.6], [7.3, 10.04, 28.8], [3.81, 9.29, 28.15], [7.56, 10.09, 26.8], [4.05, 9.34, 26.08], [5.94, 9.74, 25.43], [4.34, 9.38, 24.02], [6.21, 9.78, 23.25], [8.1, 10.15, 22.62], [6.33, 9.76, 21.13], [5.76, 7.71, 19.97], [4.66, 9.44, 19.65], [7.77, 11.95, 29.6], [1.14, 12.33, 28.8], [6.12, 11.58, 28.15], [1.4, 12.39, 26.8], [6.36, 11.63, 26.08], [8.25, 12.03, 25.43], [6.67, 11.61, 24.03], [0.11, 12.03, 23.42], [1.97, 12.4, 22.66], [0.35, 12.01, 21.34], [8.27, 10.12, 20.64], [7.29, 11.72, 20.0]], "largest_force_eV_per_A": 0.078}, "run_times": ["structure search with the learned potential PET-MAD and D3 (252 atoms): 504 s on 16 vCPUs (AMD EPYC).", "r²SCAN+rVV10 relaxation of a slab in our DFT code, 3 runs (120 to 252 atoms): 124 to 1,119 s each on 16 vCPUs (AMD EPYC, Intel Xeon).", "r²SCAN+rVV10 single point of a slab in our DFT code, 3 runs (120 to 252 atoms): 57 to 745 s each on 16 vCPUs (AMD EPYC, Intel Xeon)."]}